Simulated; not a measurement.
{"formula": "BiMnGaO5", "space_group": "Pbam", "property": "a calculation that gave no result", "of": {"calculation": "magnetocrystalline anisotropy", "settings": {"functional": "r2SCAN", "self-consistent": false}}, "method": {"name": "magnetocrystalline anisotropy, for the crystal as relaxed in r²SCAN+U (U = 1.7 eV on Mn)", "program": "dft"}, "notes": ["The remaining notes are on the crystal's structure and ground state.", "In our tests on oxides, the gap in r²SCAN with a U missed measured ones by 0.5 eV on average, and was about as often too wide as too narrow.", "r²SCAN+U can choose the wrong magnetic order, or give one to a crystal that really has none."], "caution": "The crystal's structure or ground state is in some doubt; see the notes after the results.", "structure": {"cell": {"a": 7.479, "b": 8.577, "c": 5.746}, "sites": [["Bi", "4g", 0.1451, 0.3355, 0], ["Mn", "4e", 0, 0, 0.2549], ["Ga", "4h", 0.1121, 0.6455, 0.5], ["O", "4f", 0, 0.5, 0.2824], ["O", "4g", 0.1547, 0.0531, 0], ["O", "4h", 0.1491, 0.0712, 0.5], ["O", "8i", 0.1079, 0.7988, 0.2531]], "relaxed_in": "r²SCAN+U (U = 1.7 eV on Mn)", "starting_structure": "a guess, made by putting other elements into another crystal's structure, and relaxing or resizing it with learned potentials"}, "ground_state": {"method": "r²SCAN+U", "program": "dft", "energy_above_hull_meV_per_atom": 0, "magnetic_order": "antiferromagnetic"}, "notes_on_the_results": {"notes": ["The anisotropy is not settled, since the spins' response to spin–orbit coupling comes out unstable. An unstable response may be the method's fault, or the calculated collinear order may be no minimum.", "The remaining notes are on the crystal's structure and ground state.", "In rougher runs, whose k-points may differ, another magnetic order lies only 2.5 meV per Mn above the one that is given, and has a gap in r²SCAN+U that is about 0.3 eV narrower."]}, "run_times": {"this_calculation": ["r²SCAN single point with force-theorem magnetic anisotropy, stopped by an error, 3 runs (32 atoms, 36 k-points, spin-polarised): 62 s to 2.0 min each on 16 vCPUs (AMD EPYC), summing to 4.2 min."]}}